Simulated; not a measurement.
{"formula": "Cd3ZnTe4", "space_group": "I-42m", "property": "vacancy", "of": {"defect": "Zn vacancy", "charge": 0}, "method": {"name": "r²SCAN+rVV10 supercell, relaxed in a fixed cell", "program": "dft", "known_error": "In 25 pure metals the vacancy's energy was 0.3 eV from the measured one on average and up to 1.1 eV off, and five vacancies other than O's in compounds with a gap were 0.2 to 1.1 eV too low; no alloy or metallic compound was checked, and of magnetic compounds only two oxides, whose O vacancies were 0.3 and 0.9 eV too high."}, "notes": ["It is in a supercell of 64 atoms that repeats every 12.8 Å.", "In the compound the chemical potential of Zn is at most its element's, and wherever it is lower, the vacancy costs less by as much.", "A hybrid might put the form with bonded anions lowest, since a functional without exact exchange favours holes that are spread out. HSE with 34.5% exact exchange and spin–orbit coupling puts the Te–Te pair of CdTe's Cd vacancy 0.52 eV under the tetrahedral form (Kavanagh et al., arXiv:2103.00984).", "This functional tends to spread holes that may really be localised, with a distortion and a deep level, and no starting structure was made to localise a single one.", "Only the neutral defect was calculated, though in a crystal with a gap a charged one may cost less.", "The values leave out spin–orbit coupling.", "The remaining notes are on the crystal's structure and ground state.", "The gap in r²SCAN+rVV10 is typically 20 to 30% too narrow, by our tests.", "With spin–orbit coupling a gap in r²SCAN+rVV10 is usually too narrow, so it needn't be nearer the real one than the gap without."], "caution": "Some of these results are doubtful; see the notes after them.", "values": {"formation_energy_with_its_atom_put_in_its_element_eV": 2.65, "the_same_with_no_atom_moved_eV": 2.92, "element_as": "hcp Zn (space group P6_3/mmc)", "change_of_net_moment_muB": 0.0}, "structure": {"cell": {"a": 6.409, "c": 12.79}, "sites": [["Cd", "2a", 0, 0, 0], ["Cd", "4d", 0, 0.5, 0.25], ["Zn", "2b", 0, 0, 0.5], ["Te", "8i", 0.2377, 0.2377, 0.3803]], "relaxed_in": "r²SCAN+rVV10", "starting_structure": "a calculated one from the Alexandria database"}, "ground_state": {"method": "r²SCAN+rVV10", "program": "dft", "energy_above_hull_meV_per_atom": 4, "magnetic_order": "none"}, "notes_on_the_results": {"notes": ["The energy with no atom moved is rough, since it adds the gain by relaxing as found on the relaxation's coarser k-points.", "Relaxing moves the nearest atoms: 4 Te by 0.19 Å inwards.", "The crystal's gap in r²SCAN+rVV10 is 1.30 eV, and the vacancy leaves 2.0 holes in the valence band or near it. Electrons or holes crowd the band of so small a cell, and an estimate of that, 0.05 eV, has been taken off the energy.", "The final run's finer k-points raised the vacancy's energy by 0.10 eV, which is included. A learned potential (PET-OMat) gave DFT its first guess, and found no other low minimum by pushing the atoms around this vacancy. Two further starting structures for DFT had a new bond between two of the vacancy's anions. Those gave no clearly lower form. Also relaxed: the same site from a starting structure with bonded anions, 0.27 eV higher (its largest move is Te's 0.74 Å and its shortest new contact is Te–Te at 2.82 Å); the same site from a starting structure with bonded anions, 0.39 eV higher (its largest move is Te's 0.75 Å and its shortest new contact is Te–Te at 2.83 Å)."]}, "run_times": {"this_property": ["The learned potential PET-OMat, relaxations of a supercell with a vacancy (63 atoms, 1 defect position): 27 s on 16 vCPUs (AMD EPYC).", "r²SCAN+rVV10 relaxation in a fixed cell, 4 runs (4 k-points): from 48 s (63 atoms, 4 steps) to 60 s (63 atoms, 5 steps) on 16 vCPUs (AMD EPYC), summing to 3.5 min.", "r²SCAN+rVV10 single point, 7 runs (63 atoms): from 47 s to 72 s (both of those: 4 k-points, spin-polarised) on 16 vCPUs (AMD EPYC), summing to 6.9 min.", "r²SCAN+rVV10 single point, 3 runs: from 5 s (8 atoms, 32 k-points) to 71 s (63 atoms, 4 k-points) on 4 vCPUs, summing to 89 s.", "Together these used 3.0 vCPU-hours.", "Its runs, timed or not, include those on the perfect crystal, but not any shared ones behind its element's energy."]}}